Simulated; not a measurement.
{"formula": "Co2HfSn", "space_group": "Fm-3m", "property": "Mössbauer parameters", "of": {"nucleus": "119Sn"}, "method": {"name": "r²SCAN", "program": "dft", "known_error": "In our tests its isomer shifts missed 27 measured ones by 0.12 mm/s on average, and its splittings were typically a quarter off, and too large for tin(II)."}, "notes": ["The parameters are for atoms at rest.", "The hyperfine field rests on the calculated magnetic order, leaves out its orbital and dipolar parts, and isn't given as a value. At Sb in Pd₂MnSb it was 15% too large (Phys. Rev. C 13, OSTI 7362589).", "The isomer shift is against CaSnO₃ or SnO₂, from the density at the nucleus by a straight line that is fitted to measured shifts. How well it ranks similar crystals hasn't been tested.", "The values leave out spin–orbit coupling.", "The remaining notes are on the crystal's structure and ground state.", "r²SCAN can give a metal moments that are too large, or that the real one lacks, and can choose the wrong order."], "structure": {"cell": {"a": 6.221}, "sites": [["Co", "8c", 0.25, 0.25, 0.25], ["Hf", "4a", 0, 0, 0], ["Sn", "4b", 0.5, 0.5, 0.5]], "relaxed_in": "r²SCAN", "starting_structure": "a measured one from the Crystallography Open Database"}, "values": {"sites": {"Sn": {"isomer_shift_mm_per_s": 1.15, "quadrupole_splitting_mm_per_s": 0, "contact_hyperfine_field_T": null}}}, "ground_state": {"method": "r²SCAN", "program": "dft", "energy_above_hull_meV_per_atom": 0, "magnetic_order": "ferromagnetic"}, "notes_on_the_results": {"notes": ["At Sn the calculation gives a contact hyperfine field of +32.2 T, counted as positive along the crystal's net spin moment.", "By Löwdin's projections, Sn's valence shell holds 1.26 s and 3.23 p electrons. These counts move charge from anions to cations, so they compare only between sites with like neighbours, and to about 0.03 electron. In a few test crystals an s electron was worth about +3.6 mm/s of shift, and a p electron −0.4."]}, "run_times": {"this_property": ["r²SCAN single point with electric field gradients (4 atoms, 26×26×26 k-mesh, spin-polarised): 23 s on 16 vCPUs (AMD EPYC).", "r²SCAN single point with electric field gradients (4 atoms, 19×19×19 k-mesh, spin-polarised): 41 s on 4 vCPUs (AMD EPYC).", "r²SCAN single point (4 atoms, 15×15×15 k-mesh, spin-polarised): 45 s on 4 vCPUs (Intel Xeon).", "Together these used 12 vCPU-minutes."]}}